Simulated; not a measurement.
{"formula": "C18H16ClN3O2", "space_group": "P-1", "property": "electric field gradients and quadrupole couplings", "method": {"name": "r²SCAN+rVV10", "program": "dft", "known_error": "In our tests on 74 crystals, 83 quadrupole couplings of various elements lay typically 10% from the measured ones, and within 25% four times in five, though small ones can be far off."}, "notes": ["The gradients are for atoms at rest. Vzz is the tensor's principal value of largest size. A coupling is the size of eQVzz/h, for the isotope's tabulated quadrupole moment Q (Stone, IAEA, INDC(NDS)-0833, 2021). A site's number counts its element's sites in the structure's order.", "Our tests had no ²H, and no ¹⁴N in a molecule. Where water or a CH₃, NH₃ or NH₄ group turns, a measured coupling is an average, and can be far smaller.", "The remaining notes are on the crystal's structure and ground state.", "In a crystal of molecules, the gap in r²SCAN+rVV10 was typically 35 to 45% narrower than by G₀W₀ in our tests."], "caution": "Some of these results are doubtful; see the notes after them.", "values": {"sites": {"C1": {"Vzz_1e21_V_per_m2": 2.85, "asymmetry": 0.14}, "C2": {"Vzz_1e21_V_per_m2": 2.9, "asymmetry": 0.11}, "C3": {"Vzz_1e21_V_per_m2": 2.88, "asymmetry": 0.2}, "C4": {"Vzz_1e21_V_per_m2": 2.63, "asymmetry": 0.45}, "C5": {"Vzz_1e21_V_per_m2": 2.95, "asymmetry": 0.14}, "C6": {"Vzz_1e21_V_per_m2": -1.56, "asymmetry": 0.89}, "C7": {"Vzz_1e21_V_per_m2": 2.8, "asymmetry": 0.16}, "C8": {"Vzz_1e21_V_per_m2": 3.46, "asymmetry": 0.51}, "C9": {"Vzz_1e21_V_per_m2": 0.66, "asymmetry": 0.06}, "C10": {"Vzz_1e21_V_per_m2": 1.84, "asymmetry": 0.24}, "C11": {"Vzz_1e21_V_per_m2": -1.84, "asymmetry": 0.72}, "C12": {"Vzz_1e21_V_per_m2": 2.55, "asymmetry": 0.46}, "C13": {"Vzz_1e21_V_per_m2": 5.19, "asymmetry": 0.14}, "C14": {"Vzz_1e21_V_per_m2": -2.94, "asymmetry": 0.57}, "C15": {"Vzz_1e21_V_per_m2": 2.82, "asymmetry": 0.78}, "C16": {"Vzz_1e21_V_per_m2": 2.92, "asymmetry": 0.99}, "C17": {"Vzz_1e21_V_per_m2": 2.62, "asymmetry": 0.34}, "C18": {"Vzz_1e21_V_per_m2": 3.8, "asymmetry": 0.06}, "H1": {"Vzz_1e21_V_per_m2": 2.89, "asymmetry": 0.06, "isotope": "2H", "quadrupole_coupling_size_MHz": 0.2, "highest_NQR_line_MHz": 0.153}, "H2": {"Vzz_1e21_V_per_m2": 2.89, "asymmetry": 0.05, "isotope": "2H", "quadrupole_coupling_size_MHz": 0.199, "highest_NQR_line_MHz": 0.152}, "H3": {"Vzz_1e21_V_per_m2": 2.67, "asymmetry": 0.06, "isotope": "2H", "quadrupole_coupling_size_MHz": 0.184, "highest_NQR_line_MHz": 0.141}, "H4": {"Vzz_1e21_V_per_m2": 2.87, "asymmetry": 0.06, "isotope": "2H", "quadrupole_coupling_size_MHz": 0.198, "highest_NQR_line_MHz": 0.152}, "H5": {"Vzz_1e21_V_per_m2": 2.84, "asymmetry": 0.06, "isotope": "2H", "quadrupole_coupling_size_MHz": 0.197, "highest_NQR_line_MHz": 0.151}, "H6": {"Vzz_1e21_V_per_m2": 2.74, "asymmetry": 0.08, "isotope": "2H", "quadrupole_coupling_size_MHz": 0.189, "highest_NQR_line_MHz": 0.146}, "H7": {"Vzz_1e21_V_per_m2": 2.78, "asymmetry": 0.04, "isotope": "2H", "quadrupole_coupling_size_MHz": 0.192, "highest_NQR_line_MHz": 0.146}, "H8": {"Vzz_1e21_V_per_m2": 2.78, "asymmetry": 0.02, "isotope": "2H", "quadrupole_coupling_size_MHz": 0.192, "highest_NQR_line_MHz": 0.145}, "H9": {"Vzz_1e21_V_per_m2": 2.91, "asymmetry": 0.07, "isotope": "2H", "quadrupole_coupling_size_MHz": 0.201, "highest_NQR_line_MHz": 0.154}, "H10": {"Vzz_1e21_V_per_m2": 2.69, "asymmetry": 0.08, "isotope": "2H", "quadrupole_coupling_size_MHz": 0.186, "highest_NQR_line_MHz": 0.143}, "H11": {"Vzz_1e21_V_per_m2": 2.74, "asymmetry": 0.07, "isotope": "2H", "quadrupole_coupling_size_MHz": 0.189, "highest_NQR_line_MHz": 0.145}, "H12": {"Vzz_1e21_V_per_m2": 3.0, "asymmetry": 0.06, "isotope": "2H", "quadrupole_coupling_size_MHz": 0.208, "highest_NQR_line_MHz": 0.159}, "H13": {"Vzz_1e21_V_per_m2": 2.79, "asymmetry": 0.04, "isotope": "2H", "quadrupole_coupling_size_MHz": 0.193, "highest_NQR_line_MHz": 0.147}, "H14": {"Vzz_1e21_V_per_m2": 2.86, "asymmetry": 0.05, "isotope": "2H", "quadrupole_coupling_size_MHz": 0.198, "highest_NQR_line_MHz": 0.151}, "H15": {"Vzz_1e21_V_per_m2": 2.81, "asymmetry": 0.04, "isotope": "2H", "quadrupole_coupling_size_MHz": 0.194, "highest_NQR_line_MHz": 0.148}, "H16": {"Vzz_1e21_V_per_m2": 2.68, "asymmetry": 0.08, "isotope": "2H", "quadrupole_coupling_size_MHz": 0.185, "highest_NQR_line_MHz": 0.143}, "O1": {"Vzz_1e21_V_per_m2": -14.7, "asymmetry": 0.1, "isotope": "17O", "quadrupole_coupling_size_MHz": 9.12, "highest_NQR_line_MHz": 2.73}, "O2": {"Vzz_1e21_V_per_m2": 14.9, "asymmetry": 0.4, "isotope": "17O", "quadrupole_coupling_size_MHz": 9.25, "highest_NQR_line_MHz": 2.69}, "N1": {"Vzz_1e21_V_per_m2": -8.95, "asymmetry": 0.69, "isotope": "14N", "quadrupole_coupling_size_MHz": 4.42, "highest_NQR_line_MHz": 4.08}, "N2": {"Vzz_1e21_V_per_m2": -6.44, "asymmetry": 0.42, "isotope": "14N", "quadrupole_coupling_size_MHz": 3.19, "highest_NQR_line_MHz": 2.72}, "N3": {"Vzz_1e21_V_per_m2": -9.74, "asymmetry": 0.19, "isotope": "14N", "quadrupole_coupling_size_MHz": 4.82, "highest_NQR_line_MHz": 3.84}, "Cl": {"Vzz_1e21_V_per_m2": 33.8, "asymmetry": 0.14, "Vzz_axis": "towards a neighbouring C", "isotope": "35Cl", "quadrupole_coupling_size_MHz": 66.8, "highest_NQR_line_MHz": 33.5}}}, "structure": {"cell": {"a": 7.624, "b": 9.866, "c": 10.851, "alpha": 78.77, "beta": 90.04, "gamma": 78.14}, "sites": [["C", "2i", 0.0095, 0.1872, 0.3752], ["C", "2i", 0.0141, 0.7692, 0.8513], ["C", "2i", 0.0647, 0.729, 0.7387], ["C", "2i", 0.1137, 0.1066, 0.1483], ["C", "2i", 0.1333, 0.062, 0.3757], ["C", "2i", 0.1764, 0.0664, 0.031], ["C", "2i", 0.1854, 0.0223, 0.2632], ["C", "2i", 0.1898, 0.1594, 0.7021], ["C", "2i", 0.2669, 0.4662, 0.0803], ["C", "2i", 0.2924, 0.9418, 0.0139], ["C", "2i", 0.3122, 0.959, 0.8856], ["C", "2i", 0.3459, 0.2279, 0.6635], ["C", "2i", 0.3777, 0.3518, 0.1786], ["C", "2i", 0.3785, 0.6403, 0.3959], ["C", "2i", 0.4035, 0.3124, 0.7373], ["C", "2i", 0.417, 0.8646, 0.8116], ["C", "2i", 0.4235, 0.7208, 0.4779], ["C", "2i", 0.4359, 0.2114, 0.5541], ["H", "2i", 0.029, 0.7804, 0.5371], ["H", "2i", 0.0718, 0.7049, 0.9401], ["H", "2i", 0.0651, 0.2386, 0.6943], ["H", "2i", 0.162, 0.6314, 0.7396], ["H", "2i", 0.1915, -0.0047, 0.4638], ["H", "2i", 0.1771, 0.0834, 0.6442], ["H", "2i", 0.1766, 0.5393, 0.1273], ["H", "2i", 0.1863, 0.4217, 0.0217], ["H", "2i", 0.2853, 0.9264, 0.2645], ["H", "2i", 0.2951, 0.2944, 0.2422], ["H", "2i", 0.3388, 0.3276, 0.8243], ["H", "2i", 0.3521, 0.8496, 0.0829], ["H", "2i", 0.351, 0.5265, 0.0205], ["H", "2i", 0.3526, 0.7316, 0.5629], ["H", "2i", 0.3982, 0.1464, 0.493], ["H", "2i", 0.4642, 0.3947, 0.2341], ["O", "2i", 0.4204, 0.889, 0.6973], ["O", "2i", 0.4903, 0.2521, 0.114], ["N", "2i", 0.127, 0.1543, 0.9196], ["N", "2i", 0.2087, 0.0874, 0.8331], ["N", "2i", 0.4596, 0.623, 0.2913], ["Cl", "2i", 0.2006, 0.5532, 0.4308]], "relaxed_in": "r²SCAN+rVV10", "starting_structure": "a measured one from the Crystallography Open Database"}, "ground_state": {"method": "r²SCAN+rVV10", "program": "dft", "energy_above_hull_meV_per_atom": 250, "magnetic_order": "none"}, "notes_on_the_results": {"notes": ["By Löwdin's projections, Cl's p orbital along the axis of Vzz holds 1.29 electrons, and the two across it 1.93 each on average. These counts move charge from anions to cations, so they compare only between sites with like neighbours, and to about 0.03 electron. In our tests such counts followed large changes of a gradient, but not always those of about 10%.", "Where the asymmetry is near 1, Vzz's sign and axis say little.", "The remaining notes are on the crystal's structure and ground state.", "Its volume ends 7% smaller than in the measured structure from which it began. The calculation leaves out thermal and zero-point expansion."]}, "run_times": {"this_property": ["r²SCAN+rVV10 single point with electric field gradients (80 atoms, 60 k-points): 46 s on 16 vCPUs (Intel Xeon).", "r²SCAN+rVV10 single point (80 atoms, 60 k-points): 81 s on 16 vCPUs (Intel Xeon).", "Together these used 34 vCPU-minutes."]}}